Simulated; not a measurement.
{"formula": "Mn3Co", "space_group": "P4/mmm", "property": "magnetic ground state among collinear orders", "method": {"name": "r²SCAN", "program": "dft", "known_error": "On metals of V to Ni other than oxides and halides in our tests, it told rightly whether a magnet has a net moment or is an antiferromagnet in 82 of 96, made strong magnets' net moments 14% too large on average, and gave moments to 13 of 22 that have no magnetic order. Its competing phases and elements may have used one too. Put on one zero, their energies agreed within 0.13 meV per atom in nine of ten, but about one magnetic run in fifty ended in another state."}, "notes": ["The moments are spins alone, and a site's is that within a sphere whose radius is about 0.4 of its atom's shortest bond.", "A label such as Mn1 counts that element's sites, in the structure's order.", "The polarisation is averaged over about 0.1 eV.", "Moments that are too large can reverse the polarisation's sign, as they do in iron.", "r²SCAN puts the magnetic metals Cr, Fe and Co too low in energy beside many of their compounds, so one that has been made can seem unstable, most of all where that element is among its competing phases.", "In our tests r²SCAN made most magnetic metals' net moments too large, a few by over half. A weak moment can be several times too large, and even a large one may not be real.", "r²SCAN's large moments on Mn made several metals' volumes over 5% too large in our tests."], "caution": "Some of these results are doubtful; see the notes after them.", "values": {"magnetic_order": "ferrimagnetic", "kind_of_order_is_decided_in_this_method": true, "net_moment_μB_per_formula_unit": 5.04, "magnetisation_T": 1.12, "site_moments_μB": {"Mn1": -3.61, "Mn2": 3.49, "Co": 1.74}, "spin_polarisation_at_fermi_level_percent": 25, "list_of_orders": [{"order": "the ground state's order (spins opposed in none of the Co–Mn2 pairs at 2.52 Å, all of the Mn1–Mn2 pairs at 2.62 Å and none of the Mn2–Mn2 pairs at 2.72 Å)", "energy_meV_per_magnetic_atom": 0}, {"order": "spins opposed in half of the Co–Mn2 pairs at 2.52 Å, all of the Mn1–Mn2 pairs at 2.62 Å and all of the Mn2–Mn2 pairs at 2.72 Å", "energy_meV_per_magnetic_atom": 148}, {"order": "spins opposed in half of the Co–Mn2 pairs at 2.52 Å, half of the Mn1–Mn2 pairs at 2.62 Å and none of the Mn2–Mn2 pairs at 2.72 Å", "energy_meV_per_magnetic_atom": 207}]}, "structure": {"cell": {"a": 3.004, "c": 5.797}, "sites": [["Mn", "1a", 0, 0, 0], ["Mn", "2h", 0.5, 0.5, 0.2652], ["Co", "1b", 0, 0, 0.5]], "relaxed_in": "r²SCAN", "starting_structure": "a guess, made by putting other elements into another crystal's structure, and relaxing or resizing it with learned potentials"}, "ground_state": {"method": "r²SCAN", "program": "dft", "energy_above_hull_meV_per_atom": 5}, "notes_on_the_results": {"notes": ["By their coarse meshes of k-points, the list's energies can be several meV off.", "The crystal's relaxation moved far from the starting structure.", "The crystal's relaxation began in space group Pmmm with 4 atoms in the primitive cell, and ended within 0.03 Å of the higher symmetry of space group P4/mmm.", "Spins are parallel out to 2.52 Å, and opposed in all of the Mn1–Mn2 pairs at 2.62 Å and in none of the Mn2–Mn2 pairs at 2.72 Å.", "This is the lowest state found from 24 collinear starts. The list's distances and energies, per Mn or Co atom, are from rougher runs with fewer k-points, on the structure relaxed from parallel spins. Some spins of a parallel start turned over by themselves, so there is no relaxed parallel state to compare with. One of the rougher runs did end with its spins parallel, at +282 on the list's scale. The list leaves out further states, from +232 up."]}}